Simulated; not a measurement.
{"case": "Sn in place of Ge or Si at the interface of Si₀.₅Ge₀.₅ on Si(111)", "method": "The results below are calculated by density functional theory, and not measured. Each follows the name of its functional. The learned potential PET-MAD relaxed 241 starting structures. From its lowest, r²SCAN in our DFT code (PAW, 500 eV, Gaussian smearing of 0.1 eV) relaxed 17 to 0.02 eV/Å on a shifted 3×3 k-mesh, and gave the listed sites' values on 6×6. The cell keeps the clean superlattice's size. HSE06, also in our DFT code, ran on the whole cell at r²SCAN's structures. Its value is its difference from r²SCAN on 3×3, added to r²SCAN's. Taking that on 2×2 instead moves the energies and shifts that are given by up to 0.01 eV. Band edges are the bulk crystal's in the same functional, placed in the cell by the potential at its atoms. For the lower density, only each region's lowest site, and any undistorted rival of a distorted one, were relaxed again by r²SCAN in a wider cell, with spin where they had it and values on 3×3. The meshes leave a change of under about 0.03 eV between the densities unresolved. A site has spin only where a moment is given. Nothing has spin–orbit coupling.", "check_against_measurements": "Eight partition energies, of B, P and As between Si or Ge and SiGe and of Be and Zn at junctions on GaAs and InP, were compared with values worked out from measured concentrations, after scaling to the measured alloy where that differed. r²SCAN had the preferred side right in all eight and missed them by 0.05 eV (root mean square), and HSE06 by 0.07 eV, against 0.12 eV for guessing no preference. Arsenic was tested only against Ge, and the values on Si are means over two ordered alloys, of which that with 25% Ge gave P no preference. No measurement tested the segregation energies to the interface itself, the shifts, the offsets, any interstitial, any other dopant or host, or any other sort of junction.", "numerical_checks": "In 13 cases at such junctions, r²SCAN single points in VASP came within 0.02 eV of our DFT code's for one segregation energy each and any shift, and a finer k-mesh moved those by up to 0.02 eV. A longer search found no lower site for that energy. In eight more, with Li, Na, Cu, Br, Tl, Pb, Sc and Cd, r²SCAN in VASP came within 0.03 eV.", "limits": "This is one ordered interface at 0 K, with one dopant atom in each cell. It has no steps, dislocations, vacancies, clusters or second phases, which can dominate a real sample, and nothing tests whether so much of the dopant would dissolve.", "interface": "Calculated figures here are r²SCAN's, unless another method is named. The cell is a coherent (111) superlattice of 28 Å of Si and 29 Å of Si₀.₅Ge₀.₅, in the diamond structure, at r²SCAN's lattice constant of Si (a = 5.444 Å). The Si₀.₅Ge₀.₅ is compressed by 1.9% in the plane. The Si₀.₅Ge₀.₅ is an ordered stand-in for the random alloy, in which every atom has two Ge and two Si neighbours. The interfaces lie between bilayers. The atoms and the period were relaxed in r²SCAN from the ideal lattice's sites. No intermixed or stepped interface was tried, and there are no dislocations.", "definitions": "The segregation energy is that of the cell with Sn on the lowest site found at the interface, less that with it on the lowest found in one side's interior, both in place of Ge or Si. It is negative where the dopant prefers the interface, which reaches from about 4.5 Å under the boundary to 3.2 Å over it. The boundary is the height at which Si, below, meets Si₀.₅Ge₀.₅. The energies in sites count from that lowest site at the interface. Every cell is neutral and has one dopant, so in an interior too the dopants form a sheet. Its carriers can pass to the other side, 1 to 2 nm away, so that reference isn't a bulk crystal's at a set Fermi level. The shift is the rise that the dopant gives to the bands of Si₀.₅Ge₀.₅ against those of Si, from the electrostatic potential at each side's deep atoms, followed along its slope to the boundary. Only one of the cell's two interfaces is doped. An offset is the edge of Si₀.₅Ge₀.₅ less that of Si. Sn was also tried as an interstitial, with DFT only where the potential put that near the lowest. Sites that replace different atoms are compared at the chemical potentials that the crystals Si and SiGe set.", "warnings": ["The alloy is one ordered arrangement. In r²SCAN two such alloys on Si departed from a steady trend with Ge by about 0.1 eV in the conduction offset and 0.06 eV in donors' energies, so smaller values needn't have a random alloy's sign."], "dopant_density_in_1e14_per_cm2": 1.95, "segregation_energy_eV": {"from the interior of Si": {"r2SCAN": -0.04, "HSE06": -0.04}, "from the interior of Si₀.₅Ge₀.₅": {"r2SCAN": -0.04, "HSE06": -0.05}}, "band_offset_shift_eV": {"r2SCAN": 0.0, "HSE06": 0.0}, "lowest_site_at_the_interface": {"relaxed_in": "r2SCAN", "place": "the first atomic layer of Si", "sort": "in place of Si", "height_over_the_boundary_A": -1.1, "neighbours": "4 Si at 2.50 to 2.54 Å", "replaces_atom": 69}, "partition_energy_eV": {"inside Si₀.₅Ge₀.₅ less inside Si": {"r2SCAN": 0.01, "HSE06": 0.01}}, "band_offsets_eV": {"r2SCAN": {"clean": {"valence": 0.41, "conduction": 0.07}, "doped": {"valence": 0.41, "conduction": 0.07}}, "HSE06": {"clean": {"valence": 0.45, "conduction": 0.04}, "doped": {"valence": 0.45, "conduction": 0.04}}}, "at_a_lower_density_in_r2SCAN": {"dopant_density_in_1e14_per_cm2": 0.65, "segregation_energy_eV": {"from the interior of Si": -0.03, "from the interior of Si₀.₅Ge₀.₅": -0.08}, "band_offset_shift_eV": 0.0, "neighbours_at_the_interface": "4 Si at 2.53 to 2.54 Å"}, "sites": [{"relaxed_in": "r2SCAN", "place": "the interior of Si", "sort": "in place of Si", "height_over_the_boundary_A": -14.6, "neighbours": "4 Si at 2.50 to 2.54 Å", "replaces_atom": 33, "counts_as_the_interface": false, "energy_eV": {"r2SCAN": 0.04, "HSE06": 0.04}}, {"relaxed_in": "r2SCAN", "place": "the sixth atomic layer of Si", "sort": "in place of Si", "height_over_the_boundary_A": -8.3, "neighbours": "4 Si at 2.50 to 2.54 Å", "replaces_atom": 49, "counts_as_the_interface": false, "energy_eV": {"r2SCAN": 0.04}}, {"relaxed_in": "r2SCAN", "place": "the third atomic layer of Si", "sort": "in place of Si", "height_over_the_boundary_A": -4.3, "neighbours": "4 Si at 2.50 to 2.54 Å", "replaces_atom": 62, "counts_as_the_interface": true, "energy_eV": {"r2SCAN": 0.03}, "band_offset_shift_eV": {"r2SCAN": 0.0}}, {"relaxed_in": "r2SCAN", "place": "the second atomic layer of Si", "sort": "in place of Si", "height_over_the_boundary_A": -2.0, "neighbours": "4 Si at 2.50 to 2.54 Å", "replaces_atom": 67, "counts_as_the_interface": true, "energy_eV": {"r2SCAN": 0.03}, "band_offset_shift_eV": {"r2SCAN": -0.01}}, {"relaxed_in": "r2SCAN", "place": "the first atomic layer of Si", "sort": "in place of Si", "height_over_the_boundary_A": -1.2, "neighbours": "3 Si at 2.50 Å and 1 Ge at 2.57 Å", "replaces_atom": 72, "counts_as_the_interface": true, "energy_eV": {"r2SCAN": 0.02}, "band_offset_shift_eV": {"r2SCAN": -0.01}}, {"relaxed_in": "r2SCAN", "place": "the first atomic layer of Si", "sort": "in place of Si", "height_over_the_boundary_A": -1.2, "neighbours": "3 Si at 2.50 Å and 1 Ge at 2.57 Å", "replaces_atom": 71, "counts_as_the_interface": true, "energy_eV": {"r2SCAN": 0.01, "HSE06": 0.01}, "band_offset_shift_eV": {"r2SCAN": -0.01, "HSE06": -0.01}}, {"relaxed_in": "r2SCAN", "place": "the first atomic layer of Si", "sort": "in place of Si", "height_over_the_boundary_A": -1.1, "neighbours": "4 Si at 2.50 to 2.54 Å", "replaces_atom": 69, "counts_as_the_interface": true, "energy_eV": {"r2SCAN": 0.0, "HSE06": 0.0}, "band_offset_shift_eV": {"r2SCAN": 0.0, "HSE06": 0.0}}, {"relaxed_in": "r2SCAN", "place": "the interior of Si₀.₅Ge₀.₅", "sort": "in place of Si", "height_over_the_boundary_A": 14.0, "neighbours": "2 Si at 2.49 to 2.54 Å and 2 Ge at 2.52 Å", "replaces_atom": 105, "counts_as_the_interface": false, "energy_eV": {"r2SCAN": 0.06}}, {"relaxed_in": "r2SCAN", "place": "the interior of Si₀.₅Ge₀.₅", "sort": "in place of Ge", "height_over_the_boundary_A": 14.0, "neighbours": "2 Si at 2.49 to 2.53 Å and 2 Ge at 2.52 Å", "replaces_atom": 106, "counts_as_the_interface": false, "energy_eV": {"r2SCAN": 0.04, "HSE06": 0.05}}], "change_in_an_electrons_potential_energy": {"about": "In r²SCAN, with the dopant on that lowest site: the median over the other atoms in slices of 4 Å, against the deep atoms of Si.", "height_over_the_boundary_A": [-27, -22, -17, -14, -10, -6, -2, 2, 6, 10, 15, 18, 22, 26], "eV": [0.0, 0.0, 0.0, 0.0, 0.0, -0.02, 0.04, -0.03, -0.01, 0.0, 0.0, 0.0, 0.0, 0.0]}, "structures": {"about": "Cartesian positions in Å, both relaxed in r²SCAN. The doped one has the lowest site at the interface, and began from PET-MAD's relaxed structure. Atoms count from 1.", "cell": [[7.6995, 0.0, 0.0], [-3.8497, 6.668, 0.0], [0.0, 0.0, 57.3353]], "boundary_z": 27.82, "clean": ["Si 3.849 0.006 0.681", "Si -1.934 3.334 0.719", "Si 1.935 3.334 0.684", "Si 0.000 -0.005 0.722", "Si 0.005 2.226 1.476", "Si -1.918 5.559 1.490", "Si 1.918 5.554 1.479", "Si 3.846 2.219 1.494", "Si 0.002 2.225 3.837", "Si -1.921 5.558 3.847", "Si 1.920 5.555 3.838", "Si 3.847 2.220 3.849", "Si 1.923 1.111 4.634", "Si 5.777 1.110 4.624", "Si 3.849 4.446 4.624", "Si 0.001 4.444 4.634", "Si 1.923 1.111 6.990", "Si 5.776 1.111 6.983", "Si 3.849 4.446 6.983", "Si 0.000 4.444 6.989", "Si 3.850 0.000 7.771", "Si -1.926 3.333 7.771", "Si 1.926 3.334 7.774", "Si -0.001 -0.001 7.773", "Si 3.849 0.000 10.129", "Si -1.926 3.333 10.129", "Si 1.925 3.334 10.131", "Si -0.001 -0.001 10.130", "Si -0.001 2.222 10.915", "Si -1.925 5.556 10.915", "Si 1.924 5.556 10.916", "Si 3.849 2.222 10.916", "Si -0.001 2.222 13.273", "Si -1.926 5.556 13.273", "Si 1.924 5.556 13.273", "Si 3.849 2.222 13.273", "Si 1.924 1.111 14.059", "Si 5.774 1.111 14.059", "Si 3.849 4.445 14.059", "Si -0.001 4.445 14.059", "Si 1.924 1.111 16.417", "Si 5.773 1.111 16.415", "Si 3.848 4.445 16.417", "Si -0.001 4.445 16.416", "Si 3.849 -0.001 17.203", "Si -1.925 3.333 17.201", "Si 1.923 3.334 17.203", "Si -0.002 0.000 17.202", "Si 3.849 -0.001 19.561", "Si -1.926 3.333 19.558", "Si 1.922 3.334 19.561", "Si -0.003 0.000 19.558", "Si -0.002 2.221 20.348", "Si -1.928 5.556 20.342", "Si 1.925 5.556 20.349", "Si 3.849 2.223 20.343", "Si -0.003 2.221 22.707", "Si -1.929 5.556 22.698", "Si 1.925 5.557 22.708", "Si 3.849 2.224 22.698", "Si 1.928 1.109 23.485", "Si 5.769 1.112 23.493", "Si 3.851 4.442 23.494", "Si -0.004 4.447 23.483", "Si 1.929 1.109 25.842", "Si 5.766 1.114 25.853", "Si 3.852 4.442 25.856", "Si -0.006 4.449 25.838", "Si 3.848 -0.005 26.650", "Si -1.917 3.334 26.647", "Si 1.914 3.334 26.613", "Si -0.001 0.005 26.610", "Si 3.831 -0.016 29.013", "Si -1.897 3.345 29.009", "Ge 1.891 3.325 29.007", "Ge 0.019 0.018 29.002", "Si -0.025 2.229 29.863", "Si -1.913 5.544 29.814", "Ge 1.910 5.573 29.867", "Ge 3.872 2.216 29.812", "Si -0.023 2.210 32.226", "Ge -1.953 5.546 32.211", "Si 1.948 5.569 32.261", "Ge 3.871 2.238 32.247", "Ge 1.904 1.124 33.081", "Si 5.791 1.102 33.052", "Si 3.832 4.455 33.085", "Ge 0.017 4.436 33.043", "Si 1.944 1.122 35.480", "Ge 5.750 1.103 35.447", "Si 3.831 4.435 35.451", "Ge 0.018 4.459 35.477", "Si 3.830 0.011 36.308", "Ge -1.947 3.348 36.316", "Si 1.943 3.324 36.272", "Ge 0.019 -0.010 36.275", "Si 3.829 -0.010 38.675", "Si -1.906 3.345 38.712", "Ge 1.901 3.325 38.669", "Ge 0.019 0.013 38.708", "Si -0.018 2.234 39.535", "Si -1.905 5.547 39.502", "Ge 1.901 5.570 39.541", "Ge 3.868 2.212 39.504", "Si -0.020 2.213 41.903", "Ge -1.947 5.548 41.898", "Si 1.943 5.567 41.938", "Ge 3.868 2.235 41.936", "Ge 1.901 1.125 42.769", "Si 5.795 1.101 42.729", "Si 3.832 4.457 42.762", "Ge 0.018 4.434 42.732", "Si 1.943 1.122 45.165", "Ge 5.753 1.102 45.126", "Si 3.831 4.436 45.129", "Ge 0.019 4.457 45.165", "Si 3.831 0.012 45.989", "Ge -1.949 3.347 45.998", "Si 1.946 3.323 45.955", "Ge 0.019 -0.012 45.961", "Si 3.830 -0.009 48.356", "Si -1.907 3.344 48.395", "Ge 1.905 3.324 48.351", "Ge 0.020 0.011 48.393", "Si -0.016 2.235 49.214", "Si -1.903 5.546 49.187", "Ge 1.900 5.569 49.220", "Ge 3.868 2.210 49.191", "Si -0.018 2.214 51.580", "Ge -1.943 5.547 51.586", "Si 1.942 5.566 51.615", "Ge 3.868 2.233 51.625", "Ge 1.897 1.125 52.456", "Si 5.800 1.098 52.406", "Si 3.830 4.459 52.439", "Ge 0.023 4.431 52.422", "Si 1.938 1.123 54.853", "Ge 5.762 1.098 54.800", "Si 3.825 4.440 54.803", "Ge 0.024 4.452 54.857", "Si 3.834 0.016 55.653", "Ge -1.958 3.345 55.661", "Si 1.955 3.322 55.658", "Ge 0.020 -0.018 55.666"], "doped": ["Si 3.845 -0.010 0.651", "Si -1.938 3.318 0.689", "Si 1.931 3.318 0.654", "Si -0.004 -0.021 0.692", "Si 0.001 2.210 1.442", "Si -1.922 5.543 1.458", "Si 1.915 5.539 1.446", "Si 3.843 2.203 1.461", "Si -0.001 2.210 3.801", "Si -1.924 5.542 3.811", "Si 1.917 5.539 3.802", "Si 3.843 2.204 3.813", "Si 1.919 1.096 4.594", "Si 5.774 1.095 4.585", "Si 3.846 4.431 4.586", "Si -0.003 4.428 4.594", "Si 1.919 1.097 6.947", "Si 5.772 1.096 6.940", "Si 3.845 4.431 6.942", "Si -0.003 4.429 6.947", "Si 3.847 -0.015 7.724", "Si -1.930 3.318 7.726", "Si 1.922 3.319 7.729", "Si -0.005 -0.015 7.729", "Si 3.846 -0.014 10.078", "Si -1.930 3.319 10.081", "Si 1.921 3.320 10.083", "Si -0.005 -0.014 10.083", "Si -0.004 2.208 10.866", "Si -1.928 5.543 10.862", "Si 1.920 5.543 10.864", "Si 3.846 2.207 10.864", "Si -0.005 2.209 13.221", "Si -1.928 5.543 13.216", "Si 1.919 5.544 13.217", "Si 3.845 2.207 13.217", "Si 1.921 1.097 14.004", "Si 5.769 1.097 14.003", "Si 3.845 4.431 13.992", "Si -0.004 4.432 14.003", "Si 1.921 1.097 16.360", "Si 5.768 1.097 16.358", "Si 3.844 4.431 16.343", "Si -0.005 4.432 16.358", "Si 3.845 -0.015 17.147", "Si -1.934 3.323 17.133", "Si 1.924 3.322 17.136", "Si -0.006 -0.019 17.134", "Si 3.845 -0.014 19.505", "Si -1.936 3.324 19.486", "Si 1.926 3.324 19.489", "Si -0.007 -0.022 19.486", "Si -0.006 2.207 20.237", "Si -1.932 5.542 20.284", "Si 1.921 5.542 20.291", "Si 3.846 2.211 20.285", "Si -0.008 2.210 22.575", "Si -1.936 5.544 22.643", "Si 1.922 5.544 22.653", "Si 3.844 2.214 22.643", "Si 1.902 1.111 23.396", "Si 5.784 1.113 23.405", "Si 3.846 4.431 23.443", "Si -0.009 4.412 23.394", "Si 1.827 1.156 25.740", "Si 5.864 1.159 25.751", "Si 3.848 4.431 25.807", "Si -0.013 4.314 25.735", "Sn 3.846 -0.023 26.648", "Si -1.923 3.318 26.613", "Si 1.910 3.321 26.578", "Si -0.003 -0.004 26.575", "Si 3.830 -0.031 29.187", "Si -1.898 3.331 28.989", "Ge 1.884 3.309 28.984", "Ge 0.016 0.010 28.979", "Si -0.029 2.217 29.852", "Si -1.943 5.518 29.846", "Ge 1.940 5.541 29.900", "Ge 3.869 2.231 29.843", "Si -0.027 2.197 32.220", "Ge -1.979 5.521 32.239", "Si 1.962 5.544 32.290", "Ge 3.867 2.243 32.275", "Ge 1.898 1.111 33.081", "Si 5.789 1.089 33.053", "Si 3.827 4.440 33.147", "Ge 0.011 4.422 33.042", "Si 1.939 1.109 35.482", "Ge 5.748 1.089 35.449", "Si 3.827 4.419 35.496", "Ge 0.013 4.443 35.478", "Si 3.826 -0.003 36.306", "Ge -1.944 3.329 36.331", "Si 1.933 3.306 36.286", "Ge 0.015 -0.018 36.289", "Si 3.825 -0.024 38.674", "Si -1.906 3.328 38.722", "Ge 1.893 3.308 38.679", "Ge 0.015 0.002 38.718", "Si -0.022 2.219 39.549", "Si -1.908 5.532 39.503", "Ge 1.896 5.556 39.541", "Ge 3.863 2.196 39.504", "Si -0.023 2.198 41.911", "Ge -1.950 5.533 41.897", "Si 1.939 5.553 41.937", "Ge 3.864 2.219 41.934", "Ge 1.899 1.108 42.768", "Si 5.789 1.086 42.728", "Si 3.828 4.442 42.756", "Ge 0.015 4.421 42.732", "Si 1.940 1.106 45.161", "Ge 5.748 1.086 45.122", "Si 3.827 4.421 45.122", "Ge 0.015 4.443 45.161", "Si 3.827 -0.003 45.983", "Ge -1.953 3.332 45.989", "Si 1.942 3.308 45.946", "Ge 0.015 -0.027 45.952", "Si 3.826 -0.024 48.347", "Si -1.911 3.329 48.383", "Ge 1.901 3.308 48.340", "Ge 0.016 -0.005 48.382", "Si -0.020 2.219 49.199", "Si -1.907 5.531 49.174", "Ge 1.896 5.553 49.206", "Ge 3.865 2.195 49.178", "Si -0.022 2.199 51.562", "Ge -1.947 5.531 51.569", "Si 1.938 5.550 51.598", "Ge 3.865 2.217 51.608", "Ge 1.893 1.109 52.435", "Si 5.797 1.083 52.386", "Si 3.826 4.444 52.419", "Ge 0.019 4.415 52.401", "Si 1.934 1.107 54.829", "Ge 5.758 1.082 54.777", "Si 3.821 4.425 54.779", "Ge 0.020 4.436 54.833", "Si 3.830 0.001 55.626", "Ge -1.962 3.330 55.634", "Si 1.952 3.306 55.631", "Ge 0.016 -0.033 55.639"]}, "run_times": ["r²SCAN relaxation in our DFT code, 18 runs (144 atoms): 86 to 366 s each on 16 vCPUs (AMD EPYC, Intel Xeon).", "search of the dopant's sites with the learned potential PET-MAD (144 atoms): 510 s on 16 vCPUs (AMD EPYC).", "r²SCAN single point in our DFT code, 31 runs (2 to 144 atoms): 4 to 323 s each on 16 vCPUs (AMD EPYC).", "HSE06 single point in our DFT code, 5 runs (144 atoms): 116 to 163 s each on 32 vCPUs (AMD EPYC).", "HSE06 single point in our DFT code, 7 runs (2 to 144 atoms): 7 to 124 s each on 16 vCPUs (AMD EPYC).", "r²SCAN relaxation in our DFT code, 4 runs (432 atoms): 217 to 398 s each on 32 vCPUs (AMD EPYC).", "r²SCAN single point in our DFT code, 4 runs (432 atoms): 144 to 542 s each on 32 vCPUs (AMD EPYC).", "r²SCAN band edges of a bulk crystal in our DFT code, 4 runs (2 to 8 atoms): 4 to 33 s each on 16 vCPUs (AMD EPYC).", "HSE06 band edges of a bulk crystal in our DFT code, 2 runs (2 to 8 atoms): 6 to 48 s each on 16 vCPUs (AMD EPYC)."]}